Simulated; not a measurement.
{"formula": "Hf2Zr4Ti", "space_group": "C2/m", "property": "Bader charges", "method": {"name": "r²SCAN, with Bader's analysis of the density", "program": "our DFT code", "known_error": "In our tests on over 100 crystals, our DFT code's and VASP's mean charges of an element differed by 0.01 e in the median, and by about 0.3 e at most, in perchlorates, where our DFT code's match a calculation with all the electrons."}, "notes": ["Sites are numbered by element in the order of the structure's list, and are given only where an element's atoms differ by 0.05 e or more.", "A Bader charge is not an oxidation state: in a salt it's usually smaller, and in an alloy it also counts how the atoms share the space.", "Our own script averages the atoms' charges, and gives any maximum of the density on a bond between two like atoms of a non-metal or metalloid to those atoms.", "Electrons between the atoms, as in an electride, count as an atom's unless the density has a maximum there.", "The values leave out spin–orbit coupling.", "The remaining notes are on the crystal's structure and ground state.", "r²SCAN can give a metal moments that are too large, or that the real one lacks, and can choose the wrong order."], "structure": {"cell": {"a": 10.513, "b": 3.19, "c": 9.325, "beta": 94.68}, "sites": [["Hf", "4i", 0.1425, 0, 0.5666], ["Zr", "4i", 0.2928, 0, 0.1399], ["Zr", "4i", 0.4289, 0, 0.7219], ["Ti", "2a", 0, 0, 0]], "relaxed_in": "r²SCAN", "starting_structure": "a calculated one from the Alexandria database"}, "values": {"mean_charges_e": {"Hf": -0.24, "Zr": 0.09, "Ti": 0.12}, "charges_of_unlike_sites_e": {"Zr1": -0.03, "Zr2": 0.2}, "mean_basin_volumes_Å3": {"Hf": 24.1, "Zr": 22.3, "Ti": 18.5}}, "ground_state": {"method": "r²SCAN", "program": "our DFT code", "energy_above_hull_meV_per_atom": 117, "magnetic_order": "antiferromagnetic"}, "run_times": {"this_property": ["Our DFT code, r²SCAN single point with Bader charges (14 atoms, 320 k-points, spin-polarised): 96 s on 16 vCPUs (AMD EPYC)."]}}